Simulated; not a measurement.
{"formula": "InSbTe3", "space_group": "P2_1/m", "property": "optical response and colour of a metal", "method": {"name": "r²SCAN+rVV10", "program": "dft", "known_error": "In our tests on 21 metals, its reflectance near 633 nm missed the measured one by 4 percentage points in the median, but by 19 to 28 in copper, TiN and AuAl₂, and in an earlier test by 38 in VN."}, "notes": ["The spectrum is that of independent particles, without local fields or spin–orbit coupling. The free electrons' damping isn't calculated, but taken as 0.1 eV. The transitions between bands are smeared by 0.1 eV, and their lifetimes, which would smooth peaks and dips, are left out.", "A reflectance is a flat surface's at normal incidence, and the colour is that of its mirror reflection in daylight. They and ε are means over polarisations. The film is free-standing and has that mean ε, and the sunlight is AM1.5G. The sphere is far smaller than the wavelength, and a value for a range is a mean over photon energy.", "Local fields would change ε most for light polarised perpendicular to its layers."], "caution": "Some of these results are doubtful; see the notes after them.", "values": {"unscreened_plasma_energy_of_free_electrons_eV": null, "polarisation_of_plasmon_and_onset": "none, as they are those of the mean ε", "lowest_plasmon_eV": null, "interband_onset_eV": null, "reflectance_percent": {"450 nm": 57, "550 nm": 51, "633 nm": 49, "650 nm": 49}, "permittivity_at_633_nm": {"ε1": 18, "ε2": 19}, "interband_ε2": {"0.5 eV": 4.7, "0.75 eV": 3.9, "1 eV": 9.4, "1.25 eV": 22, "1.5 eV": 18, "2 eV": 19, "3 eV": 29, "5 eV": 5.0}, "colour_CIELAB": {"L*": 77, "a*": 0, "b*": -6, "C*": 6}, "sunlight_absorbed_by_an_opaque_piece_percent": 49, "daylight_through_a_10_nm_film_percent": 18, "width_of_hyperbolic_range_eV": 0.0, "absorption_of_a_small_sphere_in_water_um2_per_um3": {"400 to 700 nm": 7.2, "700 to 1350 nm": 2.7}, "mean_interband_ε2_from_800_to_2500_nm": 12}, "structure": {"cell": {"a": 7.307, "b": 4.265, "c": 10.374, "beta": 89.34}, "sites": [["In", "2e", 0.0833, 0.25, 0.1871], ["Sb", "2e", 0.4122, 0.25, 0.8083], ["Te", "2e", 0.0808, 0.25, 0.6554], ["Te", "2e", 0.4186, 0.25, 0.3479], ["Te", "2e", 0.7631, 0.25, -0.0044]], "relaxed_in": "r²SCAN+rVV10", "starting_structure": "a calculated one from the Alexandria database"}, "ground_state": {"method": "r²SCAN+rVV10", "program": "dft", "energy_above_hull_meV_per_atom": 13, "magnetic_order": "none"}, "notes_on_the_results": {"notes": ["In this method it is a semimetal, whose few free carriers depend on how the Fermi level is smeared. Their plasma energy comes out about 0.7 eV (0.8 at 11° from a, 0.8 along b and 0.5 at 11° from c), which is too rough to count as a value, and the plasmon gets none either.", "Up to 8 eV, the mean ε₂ of the transitions between bands has local peaks of 21 at 1.3 eV, 30 at 2.8 eV and 5.3 at 6.9 eV. It is already over 1 at 0.3 eV, the lowest energy that is looked at, so no onset is given.", "At 633 nm, depending on the polarisation, the reflectance runs from 46 to 52%, a contrast of 7 points by the unrounded values.", "Between 0.5 and 5 eV, a small sphere of it in water absorbs with its most prominent peak at 4.71 eV, where its cross-section for each volume is 106 μm² per μm³ and ε is −3.8 + 4.1i for the polarisation that absorbs most. The sphere's plasmon needs ε₁ near −3.5 and a small ε₂.", "From 2.91 eV to 3.13 eV, ε₁ is negative for one polarisation and positive for another. But to count as hyperbolic it has to be larger in size than ε₂ in both, and no such range is 0.05 eV wide. Within that stretch it comes nearest at 2.96 eV, where ε is −1.5 + 32i at 26° from a and 1.3 + 30i at 25° from c.", "The remaining notes are on the crystal's structure and ground state.", "The crystal's relaxation moved far from the starting structure.", "The ground state's bands, in r²SCAN+rVV10, touch or overlap only slightly, and that functional can close a real gap."]}, "run_times": {"this_property": ["r²SCAN+rVV10 single point with independent-particle optics (10 atoms, 192 k-points, 87 empty bands): 24 min on 16 vCPUs (AMD EPYC)."]}}